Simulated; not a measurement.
{"formula": "Pd2Si", "space_group": "Pnma", "property": "Raman spectrum", "method": {"name": "harmonic modes at Γ, from force constants by perturbation theory in r²SCAN", "program": "The DFT code, with our own scripts for the modes and their symmetries", "known_error": "In our tests on 8 metals, half of 23 measured Raman lines were met within 2.1%, but three were 13 to 15% off."}, "notes": ["Only a few kinds of bond are examined in naming a mode's motion, so it may also stretch others.", "The lines' areas aren't calculated.", "The k-points can move a metal's low modes far: in our tests a denser mesh raised one by half in one metal, and made a large imaginary one real in another."], "caution": "Some of these results are doubtful; see the notes after them.", "values": {"lines_allowed_by_symmetry": 18, "strongest_line_cm-1": null, "strongest_line_percent_of_area": null, "strongest_line_efficiency_1e-9_per_cm_per_sr": null, "total_efficiency_1e-9_per_cm_per_sr": null, "lines": [{"frequency_cm-1": 90, "symmetry": "B2g", "kinetic_energy_and_motion": "Pd 100%"}, {"frequency_cm-1": 98, "symmetry": "Ag", "kinetic_energy_and_motion": "Pd 94%"}, {"frequency_cm-1": 107, "symmetry": "Ag", "kinetic_energy_and_motion": "Pd 98%"}, {"frequency_cm-1": 110, "symmetry": "B1g", "kinetic_energy_and_motion": "Pd 99%"}, {"frequency_cm-1": 130, "symmetry": "B3g", "kinetic_energy_and_motion": "Pd 99%"}, {"frequency_cm-1": 136, "symmetry": "Ag", "kinetic_energy_and_motion": "Pd 91%"}, {"frequency_cm-1": 150, "symmetry": "B2g", "kinetic_energy_and_motion": "Pd 99%"}, {"frequency_cm-1": 159, "symmetry": "B2g", "kinetic_energy_and_motion": "Pd 100%"}, {"frequency_cm-1": 165, "symmetry": "B3g", "kinetic_energy_and_motion": "Pd 77%, Si 23%"}, {"frequency_cm-1": 175, "symmetry": "B1g", "kinetic_energy_and_motion": "Pd 72%, Si 28%"}, {"frequency_cm-1": 192, "symmetry": "Ag", "kinetic_energy_and_motion": "Pd 83%, Si 17%"}, {"frequency_cm-1": 206, "symmetry": "B2g", "kinetic_energy_and_motion": "Pd 94%"}, {"frequency_cm-1": 266, "symmetry": "Ag", "kinetic_energy_and_motion": "Si 82%, Pd 18%; stretches Pd–Si"}, {"frequency_cm-1": 280, "symmetry": "B1g", "kinetic_energy_and_motion": "Si 71%, Pd 29%; stretches Pd–Si"}, {"frequency_cm-1": 284, "symmetry": "B3g", "kinetic_energy_and_motion": "Si 75%, Pd 25%; stretches Pd–Si"}, {"frequency_cm-1": 320, "symmetry": "B2g", "kinetic_energy_and_motion": "Si 95%; stretches Pd–Si"}, {"frequency_cm-1": 368, "symmetry": "Ag", "kinetic_energy_and_motion": "Si 84%, Pd 16%; stretches Pd–Si"}, {"frequency_cm-1": 419, "symmetry": "B2g", "kinetic_energy_and_motion": "Si 98%; stretches Pd–Si"}], "optical_modes_by_where_symmetry_allows_them": {"Raman": "6Ag + 3B1g + 6B2g + 3B3g", "infrared": "5B1u + 2B2u + 5B3u", "neither Raman nor infrared": "3Au"}}, "structure": {"cell": {"a": 6.299, "b": 3.708, "c": 7.296}, "sites": [["Pd", "4c", 0.0294, 0.25, 0.1582], ["Pd", "4c", 0.1396, 0.25, 0.5707], ["Si", "4c", 0.2516, 0.25, 0.8767]], "relaxed_in": "r²SCAN", "starting_structure": "a calculated one from the Alexandria database"}, "ground_state": {"method": "r²SCAN", "program": "dft", "energy_above_hull_meV_per_atom": 0, "magnetic_order": "none"}, "notes_on_the_results": {"notes": ["In r²SCAN the crystal has no gap, so any laser would be in resonance.", "A separate calculation of its harmonic spectrum, by frozen waves, found no imaginary mode at its own wavevectors."]}, "run_times": {"this_property": ["r²SCAN DFPT Γ-point phonons with their ground state (12 atoms, 500 k-points): 12 min on 16 vCPUs (AMD EPYC)."]}}